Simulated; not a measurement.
{"material": "amorphous SiO₂/largely crystalline HfO₂ with an oxide layer of 75% Ta and 25% Zr", "family": "dipole layers between amorphous silica and largely crystalline hafnia", "design": {"dopant": "Zr", "codopant": "Ta", "share": 75}, "added_cations_1e14_per_cm2": {"Ta": 5.44, "Zr": 1.81}, "method": "Learned potentials made this structure. NEP89 quenched the two films, and PET-MAD relaxed them, and then, with every mass set to 25 u, melted the middle of the stack at 5000 K, held it at 3200 K for 4.5 ps, cooled it to 1400 K in 9 ps and then to 100 K, and relaxed it. r²SCAN at 500 eV (PAW, Γ point, dipole correction) then relaxed it for up to 12 steps, towards 0.12 eV/Å. Atoms tagged 0 stayed where the potentials put them, and those tagged 2 moved as one body. The undoped stacks' and crystalline oxides' values were calculated beforehand in the DFT code, with the same PAW files. A threshold shift is the vacuum step of a blank, which is the same stack with a layer of HfO₂, less this stack's.", "check_against_measurements": "This method missed its check: for six elements, differences between mean shifts were 0.32 V off, where 0.25 was allowed and predicting no change gives 0.44. That supports a large change's direction, and not its size. The other quantities are unchecked. No measured shift was compared for Zr.", "limits": "There is no silicon channel, gate metal or fixed charge, and the layer was put at the interface by hand. The potentials have no explicit long-range electrostatics. PET-MAD's energies favour large dipoles more than r²SCAN's do, so it probably exaggerates differences between layers. The slab's free faces can set its gap. The melt's height is fixed by an assumed volume for each oxide, which the added thickness mostly repeats.", "note": "This is one small glass. Its step scatters from glass to glass by 0.6 to 1.2 V, depending on the layer, so only the mean of many is a prediction. A state's shares are as the DFT code divides it among the atoms, and another division would give other shares.", "zero_of_the_shifts": "The blank only adds HfO₂ to HfO₂, which should shift nothing, yet its vacuum step lies 0.26 ± 0.05 V from that of the stack with no layer, for an unknown cause. So the zero of these shifts is unsure by about that much, and those from the blank were mostly more negative than the measured ones. This layer's mean shift is negative from the blank and positive from the stack with no layer, so the calculation doesn't show which way it moves a threshold.", "threshold_shift_of_all_cells_V": {"mean": -0.092, "standard_error": 0.071, "cells": 126, "mean_from_the_stack_with_no_layer": 0.18}, "r2SCAN": {"vacuum_step_hafnia_less_silica_eV": -1.555, "slab_gap_eV": 4.153, "highest_filled_state_shares": {"Si": 0.0, "O": 0.96, "Hf": 0.04, "Zr": 0.0, "Ta": 0.0}, "lowest_empty_state_shares": {"Si": 0.0, "O": 0.36, "Hf": 0.12, "Zr": 0.09, "Ta": 0.43}, "threshold_shift_V": 0.076, "largest_force_left_eV_per_angstrom": 0.096, "dopants": {"Ta": {"effective_coordination_number": 4.84, "oxygen_bond_angstrom": 1.92, "share_of_its_oxygens_on_Si": 0.23, "share_of_its_oxygens_on_Hf": 0.5}, "Zr": {"effective_coordination_number": 4.75, "oxygen_bond_angstrom": 2.03, "share_of_its_oxygens_on_Si": 0.36, "share_of_its_oxygens_on_Hf": 0.27}}, "Si_O_Si_bridges": 43, "oxygens_on_one_Si": 10, "O_O_bonds": 0}, "structure_from_the_learned_potentials": {"cell_angstrom": [10.5, 10.5, 30.0], "elements": "Si O Si O O O O O O Si O O Si O O O Si O O O Si O O O Si O O O O O Si O Si Si Si Si Si Si O O O O O Si Si O O O Si O O Si O Si Si O O Si O Si O O O O Si O O O O O Si O O Hf O O O O O O O O Hf Hf O Hf O O Hf O O O O O O O O O Hf Hf Hf Hf Hf Hf Hf O Hf O O O O O Hf Hf Hf Hf O O O Hf O O O Hf O O O Hf O O O O O Hf Hf O O O O Hf O Hf O O O Zr O O Ta O Ta O O O O O O O O Ta O Ta O Zr O O O O Ta O Ta", "tags": "001010011000010001111111000001010000111000110110110101100110010001101110211221221112112121212112221212111221111211212211222211222212122112121221111111111111111111111111111", "positions_angstrom": [[4.132, 8.754, 6.138], [2.688, 8.373, 5.436], [8.319, 8.007, 16.944], [7.721, 10.191, 6.499], [9.021, 6.83, 16.149], [3.812, 10.216, 6.746], [1.936, 1.716, 6.256], [3.432, 3.57, 9.87], [2.402, 9.741, 11.695], [5.612, 3.394, 6.85], [0.353, 2.418, 8.346], [10.269, 0.332, 6.852], [8.254, 7.881, 8.673], [9.354, 2.677, 10.526], [8.756, 3.938, 8.108], [3.432, 5.638, 8.556], [9.342, 2.672, 8.939], [10.475, 0.677, 12.025], [2.413, 7.309, 12.452], [5.88, 4.211, 10.889], [3.31, 8.405, 11.632], [5.745, 6.083, 12.602], [6.677, 3.644, 13.218], [1.43, 6.28, 10.236], [0.407, 1.832, 6.808], [3.043, 1.366, 8.526], [9.001, 9.326, 8.656], [4.945, 4.82, 6.426], [0.233, 7.231, 5.757], [1.953, 6.114, 15.519], [9.237, 6.753, 6.196], [3.429, 7.914, 10.081], [8.638, 3.799, 6.481], [2.546, 6.866, 9.181], [3.883, 5.871, 7.001], [1.753, 7.31, 6.283], [1.119, 6.475, 11.831], [5.482, 4.531, 12.421], [2.096, 1.67, 11.087], [9.83, 2.774, 5.98], [2.514, 5.866, 6.106], [5.71, 3.415, 8.454], [9.239, 2.925, 12.998], [8.292, 4.204, 13.268], [7.04, 8.724, 6.28], [3.992, 7.8, 16.566], [7.84, 0.996, 12.054], [8.46, 1.379, 8.462], [5.049, 3.299, 9.891], [10.168, 7.239, 11.941], [4.424, 7.41, 7.026], [8.569, 6.96, 11.719], [5.634, 8.903, 5.476], [5.976, 7.603, 13.028], [9.261, 1.748, 11.864], [9.16, 6.843, 7.819], [8.917, 5.226, 5.768], [3.21, 1.961, 10.003], [8.141, 7.274, 10.172], [3.354, 1.25, 6.957], [6.888, 8.104, 7.801], [8.409, 5.39, 12.17], [7.098, 3.296, 6.184], [4.581, 2.198, 6.446], [8.854, 0.055, 7.612], [6.175, 10.019, 14.361], [4.823, 1.73, 10.406], [1.863, 7.658, 7.903], [7.535, 7.884, 12.607], [4.801, 8.501, 12.301], [1.606, 0.582, 12.181], [8.114, 7.74, 5.533], [9.092, 1.708, 24.51], [5.349, 1.523, 18.018], [7.947, 1.423, 15.208], [6.283, 1.706, 24.56], [9.093, 5.21, 24.507], [7.839, 8.856, 20.889], [1.353, 3.457, 22.748], [3.848, 8.706, 24.511], [3.705, 10.214, 15.508], [2.616, 5.426, 20.853], [1.441, 10.497, 17.752], [10.387, 10.455, 24.136], [8.23, 10.359, 18.795], [3.655, 3.617, 20.356], [3.843, 1.713, 24.506], [10.303, 5.568, 20.542], [7.721, 1.708, 23.037], [3.022, 1.731, 20.873], [3.884, 6.956, 22.551], [8.505, 4.585, 14.783], [9.099, 8.709, 24.51], [5.143, 4.996, 20.792], [3.305, 0.13, 18.466], [3.84, 5.21, 24.511], [6.282, 5.206, 24.561], [3.878, 3.464, 22.551], [6.495, 4.816, 19.166], [5.137, 6.957, 24.137], [8.858, 4.958, 16.652], [2.472, 5.208, 23.035], [9.373, 3.644, 20.428], [8.698, 6.934, 20.389], [4.371, 6.778, 20.278], [6.603, 3.457, 22.747], [10.39, 6.957, 24.132], [0.648, 0.051, 19.512], [5.041, 8.649, 20.375], [8.619, 1.745, 20.815], [5.292, 3.102, 19.264], [9.129, 3.456, 22.553], [1.263, 6.976, 20.166], [3.743, 10.288, 20.407], [7.72, 5.208, 23.036], [6.638, 9.03, 19.164], [9.132, 10.456, 22.553], [1.034, 5.208, 24.558], [7.817, 5.048, 20.938], [9.41, 10.35, 20.424], [1.033, 1.706, 24.564], [6.29, 8.709, 24.562], [6.607, 10.456, 22.745], [5.133, 3.458, 24.134], [8.618, 7.809, 18.518], [2.91, 7.33, 18.882], [6.608, 6.958, 22.75], [5.14, 10.456, 24.135], [1.356, 10.458, 22.748], [3.883, 10.454, 22.554], [7.232, 2.068, 17.698], [9.133, 6.959, 22.55], [8.544, 4.367, 18.697], [2.476, 8.708, 23.037], [2.469, 1.708, 23.037], [4.328, 5.184, 15.091], [2.711, 3.798, 18.51], [1.359, 6.959, 22.743], [6.048, 10.217, 17.21], [10.383, 3.456, 24.137], [10.153, 1.295, 17.278], [7.725, 8.708, 23.038], [1.04, 8.706, 24.56], [2.544, 8.618, 20.959], [4.708, 1.714, 13.679], [6.717, 1.31, 13.667], [1.27, 8.81, 16.74], [3.927, 4.287, 12.733], [5.257, 9.2, 15.773], [8.676, 9.45, 16.337], [1.199, 3.065, 17.749], [4.786, 5.763, 18.343], [5.61, 0.348, 19.714], [5.749, 7.57, 14.652], [2.307, 3.278, 14.801], [0.201, 4.166, 16.698], [6.636, 7.907, 17.014], [0.738, 6.5, 18.206], [10.292, 8.276, 20.52], [2.071, 7.186, 17.078], [0.389, 2.864, 19.404], [8.405, 0.783, 16.95], [6.847, 4.988, 17.046], [5.338, 6.143, 16.429], [2.008, 0.88, 13.696], [6.607, 6.882, 19.662], [4.547, 2.178, 16.335], [1.226, 5.189, 12.814], [2.678, 4.903, 14.121], [2.006, 1.641, 16.726], [3.369, 1.572, 14.945]]}, "structure_after_r2SCAN": {"cell_angstrom": [10.5, 10.5, 30.0], "elements": "Si O Si O O O O O O Si O O Si O O O Si O O O Si O O O Si O O O O O Si O Si Si Si Si Si Si O O O O O Si Si O O O Si O O Si O Si Si O O Si O Si O O O O Si O O O O O Si O O Hf O O O O O O O O Hf Hf O Hf O O Hf O O O O O O O O O Hf Hf Hf Hf Hf Hf Hf O Hf O O O O O Hf Hf Hf Hf O O O Hf O O O Hf O O O Hf O O O O O Hf Hf O O O O Hf O Hf O O O Zr O O Ta O Ta O O O O O O O O Ta O Ta O Zr O O O O Ta O Ta", "tags": "001010011000010001111111000001010000111000110110110101100110010001101110211221221112112121212112221212111221111211212211222211222212122112121221111111111111111111111111111", "positions_angstrom": [[4.132, 8.754, 6.138], [2.688, 8.373, 5.436], [8.249, 8.365, 16.855], [7.721, 10.191, 6.499], [8.931, 7.18, 16.046], [3.812, 10.216, 6.746], [1.936, 1.716, 6.256], [3.398, 3.606, 9.829], [2.286, 9.803, 11.723], [5.612, 3.394, 6.85], [0.353, 2.418, 8.346], [10.269, 0.332, 6.852], [8.254, 7.881, 8.673], [9.346, 2.764, 10.517], [8.756, 3.938, 8.108], [3.432, 5.638, 8.556], [9.342, 2.672, 8.939], [10.404, 0.81, 12.061], [2.385, 7.372, 12.436], [5.802, 4.342, 10.859], [3.249, 8.507, 11.609], [5.735, 6.307, 12.508], [6.607, 3.889, 13.205], [1.404, 6.32, 10.226], [0.407, 1.832, 6.808], [3.043, 1.366, 8.526], [9.001, 9.326, 8.656], [4.945, 4.82, 6.426], [0.233, 7.231, 5.757], [1.904, 6.453, 15.448], [9.237, 6.753, 6.196], [3.387, 7.959, 10.077], [8.638, 3.799, 6.481], [2.546, 6.866, 9.181], [3.883, 5.871, 7.001], [1.753, 7.31, 6.283], [1.048, 6.595, 11.795], [5.418, 4.758, 12.373], [2.045, 1.71, 11.031], [9.83, 2.774, 5.98], [2.514, 5.866, 6.106], [5.71, 3.415, 8.454], [9.152, 3.092, 12.985], [8.236, 4.388, 13.273], [7.04, 8.724, 6.28], [3.933, 8.126, 16.468], [7.76, 1.174, 12.022], [8.46, 1.379, 8.462], [5.019, 3.36, 9.885], [10.138, 7.43, 11.877], [4.424, 7.41, 7.026], [8.535, 7.126, 11.715], [5.634, 8.903, 5.476], [5.94, 7.824, 12.974], [9.202, 1.888, 11.877], [9.16, 6.843, 7.819], [8.917, 5.226, 5.768], [3.192, 2.001, 9.986], [8.082, 7.313, 10.166], [3.354, 1.25, 6.957], [6.888, 8.104, 7.801], [8.389, 5.573, 12.191], [7.098, 3.296, 6.184], [4.581, 2.198, 6.446], [8.854, 0.055, 7.612], [6.102, 10.278, 14.271], [4.797, 1.801, 10.427], [1.863, 7.658, 7.903], [7.51, 8.093, 12.57], [4.741, 8.688, 12.246], [1.536, 0.69, 12.174], [8.114, 7.74, 5.533], [9.025, 2.144, 24.431], [5.297, 1.927, 17.939], [7.846, 1.727, 15.134], [6.216, 2.141, 24.482], [9.026, 5.646, 24.429], [7.767, 9.286, 20.805], [1.286, 3.892, 22.67], [3.781, 9.142, 24.432], [3.659, 10.54, 15.462], [2.541, 5.85, 20.762], [1.386, 10.858, 17.659], [10.32, 10.89, 24.058], [8.168, 10.759, 18.717], [3.582, 4.041, 20.263], [3.776, 2.148, 24.427], [10.23, 6.0, 20.472], [7.653, 2.143, 22.959], [2.953, 2.163, 20.793], [3.817, 7.392, 22.473], [8.466, 4.795, 14.778], [9.032, 9.144, 24.432], [5.068, 5.421, 20.725], [3.224, 0.516, 18.402], [3.773, 5.646, 24.433], [6.215, 5.642, 24.483], [3.811, 3.899, 22.473], [6.42, 5.223, 19.115], [5.07, 7.393, 24.058], [8.792, 5.322, 16.609], [2.405, 5.644, 22.957], [9.323, 4.071, 20.355], [8.614, 7.36, 20.315], [4.293, 7.199, 20.192], [6.536, 3.893, 22.669], [10.323, 7.393, 24.054], [0.567, 0.464, 19.406], [4.966, 9.068, 20.283], [8.563, 2.171, 20.735], [5.22, 3.512, 19.178], [9.062, 3.892, 22.475], [1.182, 7.403, 20.083], [3.681, 10.713, 20.335], [7.653, 5.643, 22.958], [6.559, 9.443, 19.084], [9.065, 10.891, 22.474], [0.966, 5.643, 24.48], [7.743, 5.472, 20.858], [9.342, 10.774, 20.34], [0.966, 2.142, 24.486], [6.222, 9.144, 24.484], [6.539, 10.892, 22.666], [5.065, 3.893, 24.056], [8.55, 8.195, 18.431], [2.826, 7.754, 18.786], [6.541, 7.394, 22.672], [5.073, 10.891, 24.057], [1.289, 10.893, 22.67], [3.816, 10.89, 22.475], [7.171, 2.44, 17.599], [9.066, 7.394, 22.472], [8.473, 4.754, 18.637], [2.408, 9.144, 22.958], [2.402, 2.143, 22.959], [4.272, 5.475, 15.021], [2.642, 4.147, 18.408], [1.292, 7.395, 22.664], [5.949, 10.568, 17.161], [10.316, 3.892, 24.058], [10.096, 1.714, 17.191], [7.658, 9.143, 22.96], [0.972, 9.141, 24.481], [2.48, 9.037, 20.874], [4.61, 1.989, 13.568], [6.62, 1.572, 13.599], [1.23, 9.19, 16.621], [3.854, 4.575, 12.671], [5.196, 9.51, 15.718], [8.615, 9.816, 16.275], [1.117, 3.415, 17.658], [4.697, 6.146, 18.281], [5.54, 0.772, 19.649], [5.683, 7.833, 14.587], [2.262, 3.588, 14.727], [0.165, 4.579, 16.642], [6.571, 8.26, 16.918], [0.642, 6.917, 18.127], [10.212, 8.703, 20.427], [1.992, 7.556, 16.993], [0.32, 3.286, 19.334], [8.355, 1.153, 16.876], [6.785, 5.362, 16.993], [5.256, 6.459, 16.356], [1.955, 1.083, 13.663], [6.53, 7.299, 19.581], [4.509, 2.507, 16.226], [1.074, 5.338, 12.802], [2.607, 5.222, 14.053], [1.949, 1.987, 16.635], [3.298, 1.882, 14.87]]}, "run_times": ["melt and quench of 2 cells with the learned potential PET-MAD, 64 runs (171 atoms): 2,105 to 7,622 s each on 4 vCPUs (AMD EPYC, Intel Xeon).", "r²SCAN relaxation, 127 runs (171 atoms): 131 to 678 s each on 16 vCPUs (AMD EPYC, Intel Xeon).", "HSE06 single point, 4 runs (171 atoms): 549 to 724 s each on 16 vCPUs (AMD EPYC)."]}